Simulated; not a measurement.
{"subject": "a clean grain boundary", "material": "SnO2 (rutile)", "boundary": "(321) twin boundary", "method": "Plane-wave PAW DFT in our DFT code, at 0 K, without vibrations or spin–orbit coupling. The cell is a periodic bicrystal of 156 atoms, with two equivalent boundaries about 16 Å apart. r²SCAN relaxed its atoms (to 0.01 eV/Å, from a shaken start in place of the program's test for saddles) and its third vector, with the other two held at r²SCAN's bulk lattice. The boundary's energy is the bicrystal's excess over the perfect crystal, on the same k-points in the plane. The work of separation is the energy to part one boundary into two faces in the same repeat, so it has no plastic work and no larger reconstruction. The faces are as the cut leaves them, and may keep part of the boundary. r²SCAN relaxed the faces on a coarser mesh, and their energy is on the bicrystal's. The values in HSE06 and PBEsol are single points on r²SCAN's structures, scaled evenly to each method's own bulk volume. The bicrystal's mesh has 8 k-points (5 in HSE06), a Gaussian smearing of 0.01 eV is extrapolated to none, and the smooth cutoff's middle is 540 eV in r²SCAN, 510 eV in HSE06 and 510 eV in PBEsol. The search for lower electronic states was on for these energies.", "search": "Potentials only proposed the structures. 2,248 trials, many with annealing, varied the grains' slide and the boundary's number of atoms, in one coincidence cell alone, at the crystal's own composition. Most ran on the learned potential NEP89, and the learned potential PET-MAD ranked the best. The first two searches, which were independent, ended on the same energy. r²SCAN relaxed 2 candidates, and this is the lowest that ended soundly, or the simplest within 0.003 J/m² plus 0.7% of it. The cut is the weakest that the potential found among 79 flat and wavy ones, with the two weakest compared in r²SCAN.", "lab_check": "Too few measurements could be compared to pass or fail our energies of oxides' boundaries. The mean error of r²SCAN was 0.83 J/m² for 2 loosely measured polycrystals, MgO and Al₂O₃ (45% of their size). Two or three ordered boundaries stood for each.", "our_tests": "These are of samples from all our crystals. Of 62 boundaries searched again, about three times as long and from other seeds, 4 fell by 3 to 5% in energy and no other by over 1%. In 30, grains 1.7 times as thick changed the energy by 1.3% on average (at most 6.5%), and the excess volume by 0.03 Å (10% of its mean). Relaxing 13 again, with no symmetry and the program's own tolerances and test for saddles, left 12 within 0.5%, while one grain of the other transformed. On six, VASP's r²SCAN was within 3% of our DFT code's in the work of separation, and in the energy within 4%, or 0.003 J/m² for a twin of 0.02.", "doubts": ["Its work of separation is an upper bound, as a larger repeat or a further search may find a weaker cut."], "geometry": {"relation": "The upper grain is the lower one turned by 180° about the boundary's normal.", "disorientation_deg": 50, "lower_grain's_directions": {"x": "[1-1-1]"}, "r²SCAN_lattice_constants_A": [4.76, 4.76, 3.201], "in_series": ["twins by 180° about the boundary's normal"]}, "boundary_energy_J_m2": {"r²SCAN": 1.286, "HSE06": 1.315, "PBEsol": 1.16}, "work_of_separation_J_m2": {"r²SCAN": 2.11, "HSE06": 1.82, "PBEsol": 1.85}, "agreement": "The methods agree on the sign of the boundary's energy, and span 12% of r²SCAN's value. The methods agree on the sign of the work of separation, and span 14% of r²SCAN's value.", "r²SCAN_plain_faces": {"about": "r²SCAN relaxed the perfect crystal's slab, 14 Å thick or more and in its smallest repeat, at the flat cut on this plane that the potential found weakest. Where the grains' planes differ, it's the mean of their two slabs. Those faces may be polar, and then lie far above the reconstructed ones that a real crystal would have. The work to those faces is the work of that cleaving less the boundary's energy.", "work_of_cleaving_the_perfect_crystal_J_m2": 3.4, "work_of_separation_to_those_faces_J_m2": 2.12}, "r²SCAN_form": {"about": "A bond joins unlike atoms within 2.58 Å, so any between like atoms go uncounted. An atom is disturbed if its nearest shells, of twelve or more atoms, lie, as a root mean square, over a tenth of the shortest bond from their places in either grain. A hole's radius is the distance from its middle to the nearest nucleus. Counts are for one boundary.", "excess_volume_A3_per_A2": 0.1, "repeat_in_coincidence_cells": 1, "repeat's_area_A2": 59.4, "the_boundary's_plane_is": "a glide plane", "disturbed_atoms_per_nm2": 33.7, "net_bonds_missing_per_nm2": 3.4, "bonds_cut_in_separation_per_nm2": 10.1, "shortest_distances_A": {"bicrystal": {"O–O": 2.49, "O–Sn": 2.02, "Sn–Sn": 3.16}, "bulk": {"O–O": 2.61, "O–Sn": 2.06, "Sn–Sn": 3.2}}, "roomiest_hole's_radius_A": {"bicrystal": 2.1, "bulk": 1.9}}, "r²SCAN_sites": {"about": "The 12 most disturbed of the boundary's unlike sites, and then the bulk's.", "columns": ["element", "height_over_the_boundary_A", "in_each_repeat", "bonds", "shortest_bond_A", "mean_bond_A", "voronoi_volume_A3", "bader_charge_e"], "rows": [["O", 0.17, 2, 3, 2.04, 2.14, 13.9, -1.27], ["O", 0.09, 2, 3, 2.07, 2.08, 14.2, -1.28], ["O", 1.26, 2, 3, 2.08, 2.11, 14.0, -1.3], ["Sn", 0.6, 2, 6, 2.02, 2.11, 9.5, 2.57], ["O", 1.16, 2, 2, 2.02, 2.02, 15.5, -1.28], ["Sn", 0.69, 2, 5, 2.02, 2.06, 10.4, 2.55], ["Sn", 1.96, 2, 6, 2.03, 2.06, 8.9, 2.6], ["O", 1.19, 2, 3, 2.02, 2.05, 13.0, -1.28], ["O", 1.56, 2, 3, 2.04, 2.07, 12.8, -1.29], ["O", 2.38, 2, 3, 2.03, 2.07, 13.8, -1.31], ["Sn", 1.95, 2, 6, 2.02, 2.07, 9.1, 2.61], ["O", 2.32, 2, 3, 2.05, 2.07, 13.1, -1.32], ["Sn", "bulk", null, 6, 2.06, 2.06, 9.0, 2.63], ["O", "bulk", null, 3, 2.06, 2.06, 13.6, -1.31]]}, "band_edges_eV": {"about": "The bicrystal's levels are of its sampled k-points alone, which can miss their extremes by tenths of an eV, and a level within about 0.05 eV of an edge can't be told from it. The grains' edges are the perfect crystal's, aligned by the potentials at the atoms in their middles, and where the grains differ, the edge nearer to midgap is taken, and their offset alone narrows the cell's gap. A level beyond its edge, or a gap wider than the crystal's, comes from that sampling or the thin grains, and means only that no level was found in the gap there.", "r²SCAN": {"gap": 1.37, "the_perfect_crystal's_gap": 1.78, "highest_filled_level_over_the_valence_edge": 0.17, "lowest_empty_level_over_the_conduction_edge": -0.24}, "HSE06": {"gap": 2.49, "the_perfect_crystal's_gap": 2.93, "highest_filled_level_over_the_valence_edge": 0.17, "lowest_empty_level_over_the_conduction_edge": -0.27}, "PBEsol": {"gap": 0.62, "the_perfect_crystal's_gap": 0.92, "highest_filled_level_over_the_valence_edge": 0.12, "lowest_empty_level_over_the_conduction_edge": -0.18}}, "r²SCAN_other_forms": [{"repeat_in_coincidence_cells": 1, "boundary_energy_J_m2": 1.686, "excess_volume_A3_per_A2": 0.35}], "r²SCAN_structure": {"about": "The relaxed bicrystal, in Cartesian Å. One boundary lies at z = 15.96, and the other at about 0.", "cell": [[7.453, 0.0, 0.0], [-0.291, 7.972, 0.0], [0.0, 0.0, 31.924]], "atoms": ["O 7.13 0.22 0.09", "O 4.54 1.54 0.17", "Sn 5.15 3.72 0.60", "Sn 1.38 3.81 0.69", "O 5.41 5.65 1.16", "O 6.95 3.03 1.19", "O 2.32 7.46 1.26", "O 1.74 2.00 1.56", "Sn 7.29 1.16 1.95", "Sn 3.58 1.19 1.96", "O 5.41 0.33 2.32", "O 4.28 3.05 2.38", "O 1.33 4.66 2.53", "O 0.02 7.30 2.76", "Sn 5.63 6.43 3.01", "Sn 1.89 6.54 3.10", "O 3.74 5.73 3.51", "O 2.89 0.40 3.72", "O 7.32 2.02 3.78", "O 6.14 4.65 3.91", "Sn 4.26 3.89 4.30", "Sn 0.55 3.89 4.33", "O 2.40 3.07 4.68", "O 1.21 5.75 4.89", "O 5.65 7.34 4.94", "O 4.76 2.06 5.14", "Sn 6.61 1.24 5.54", "Sn 2.90 1.26 5.58", "O 1.03 0.46 5.93", "O 7.30 3.12 6.12", "O 4.27 4.73 6.18", "O 3.09 7.40 6.39", "Sn 4.96 6.60 6.72", "Sn 1.23 6.61 6.77", "O 6.82 5.81 7.14", "O 5.92 0.49 7.33", "O 2.89 2.13 7.43", "O 1.72 4.79 7.60", "Sn -0.15 3.99 7.98", "Sn 3.58 3.99 7.98", "O 5.44 3.19 8.36", "O 4.27 5.84 8.53", "O 1.25 7.48 8.63", "O 0.35 2.17 8.82", "Sn 5.94 1.36 9.20", "Sn 2.20 1.38 9.24", "O 4.07 0.57 9.57", "O 2.89 3.24 9.79", "O -0.14 4.86 9.85", "O 6.14 7.51 10.03", "Sn 4.27 6.71 10.39", "Sn 0.55 6.73 10.42", "O 2.41 5.91 10.82", "O 1.51 0.63 11.02", "O 5.96 2.22 11.07", "O 4.76 4.90 11.28", "Sn 6.61 4.08 11.63", "Sn 2.91 4.08 11.67", "O 1.02 3.32 12.05", "O -0.16 5.95 12.18", "O 4.28 7.57 12.25", "O 3.42 2.24 12.46", "Sn 5.27 1.43 12.86", "Sn 1.54 1.54 12.95", "O 7.14 0.67 13.20", "O 5.83 3.31 13.43", "O 2.88 4.92 13.58", "O 1.75 7.65 13.64", "Sn 3.58 6.78 14.00", "Sn -0.12 6.81 14.01", "O 5.43 5.97 14.40", "O 4.84 0.52 14.70", "O 0.21 4.94 14.77", "O 1.76 2.32 14.80", "Sn 5.78 4.16 15.27", "Sn 2.01 4.25 15.37", "O 2.62 6.43 15.79", "O 0.03 7.75 15.88", "O 3.90 3.77 16.05", "O 6.50 2.45 16.13", "Sn 5.88 0.26 16.56", "Sn 2.20 0.17 16.65", "O 5.34 6.31 17.12", "O 4.08 0.95 17.15", "O 0.97 4.50 17.22", "O 1.84 1.99 17.52", "Sn 3.75 2.82 17.91", "Sn 0.00 2.80 17.92", "O 5.62 3.66 18.29", "O 6.76 0.93 18.35", "O 1.96 7.30 18.49", "O 3.27 4.65 18.72", "Sn 5.12 5.53 18.98", "Sn 1.40 5.41 19.06", "O 7.00 6.23 19.47", "O 0.69 3.59 19.68", "O 3.71 1.97 19.74", "O 4.60 7.31 19.88", "Sn 6.78 0.10 20.26", "Sn 3.03 0.10 20.29", "O 1.18 0.92 20.64", "O 2.08 6.21 20.85", "O 5.09 4.62 20.90", "O 6.28 1.93 21.10", "Sn 4.42 2.75 21.50", "Sn 0.68 2.72 21.54", "O 2.55 3.53 21.89", "O 3.73 0.87 22.08", "O 6.47 7.23 22.14", "O 0.20 4.55 22.35", "Sn 5.79 5.36 22.69", "Sn 2.07 5.35 22.73", "O 3.93 6.15 23.10", "O 5.12 3.49 23.29", "O 0.69 1.86 23.39", "O 1.57 7.17 23.56", "Sn 3.73 0.00 23.94", "Sn 0.00 0.00 23.94", "O 5.60 0.80 24.32", "O 6.48 6.11 24.50", "O 2.04 4.48 24.60", "O 3.23 1.82 24.78", "Sn 5.10 2.62 25.16", "Sn 1.38 2.61 25.20", "O 6.97 3.42 25.53", "O 0.69 0.74 25.75", "O 3.43 7.10 25.81", "O 4.61 4.45 25.99", "Sn 6.48 5.25 26.35", "Sn 2.74 5.22 26.38", "O 0.88 6.05 26.79", "O 2.07 3.36 26.98", "O 5.08 1.76 27.03", "O 5.98 7.06 27.24", "Sn 4.13 7.87 27.59", "Sn 0.39 7.87 27.63", "O 2.56 0.66 28.01", "O 3.45 6.00 28.14", "O 6.47 4.39 28.21", "O 0.16 1.74 28.42", "Sn 5.77 2.56 28.82", "Sn 2.04 2.45 28.91", "O 3.90 3.32 29.16", "O 5.20 0.68 29.40", "O 0.41 7.04 29.54", "O 1.54 4.31 29.60", "Sn 7.16 5.18 29.96", "Sn 3.42 5.15 29.98", "O 5.32 5.98 30.36", "O 6.19 3.47 30.66", "O 3.08 7.02 30.73", "O 1.82 1.66 30.77", "Sn 4.96 7.80 31.23", "Sn 1.28 7.71 31.33", "O 0.67 5.52 31.75", "O 3.26 4.21 31.84"]}, "run_times": ["search for the boundary's low forms, on the learned potential NEP89 (in LAMMPS) and the learned potential PET-MAD, 2 runs: 1,588 to 1,655 s each on 16 vCPUs (AMD EPYC).", "r²SCAN relaxation of the bulk, in our DFT code (6 atoms): 7 s on 16 vCPUs (AMD EPYC).", "r²SCAN relaxation of one form of the boundary, with single points of it and of the perfect crystal, in our DFT code, 2 runs (150 to 156 atoms): 118 to 231 s each on 16 vCPUs (AMD EPYC).", "r²SCAN single points of the bicrystal and the perfect crystal, in our DFT code (156 atoms): 635 s on 16 vCPUs (Intel Xeon).", "search for the weakest cut, on the learned potential PET-MAD (156 atoms): 249 s on 16 vCPUs (AMD EPYC).", "r²SCAN relaxation and single point of the cleaved cell, in our DFT code, 2 runs (156 atoms): 428 to 715 s each on 32 vCPUs (Intel Xeon).", "HSE06 relaxation of the bulk, in our DFT code (6 atoms): 44 s on 16 vCPUs (AMD EPYC).", "HSE06 single points of the bicrystal and the perfect crystal, in our DFT code (156 atoms): 73 s on one H100.", "HSE06 single point of the cleaved cell, in our DFT code (156 atoms): 69 s on one H100.", "PBEsol relaxation of the bulk, in our DFT code (6 atoms): 8 s on 16 vCPUs (AMD EPYC).", "PBEsol single points of the bicrystal and the perfect crystal, in our DFT code (156 atoms): 21 s on one H100.", "PBEsol single point of the cleaved cell, in our DFT code (156 atoms): 20 s on one H100.", "r²SCAN single points of the bicrystal and the perfect crystal, in our DFT code (150 atoms): 15 s on one H100.", "search for the perfect crystal's weakest flat cut, on the learned potential PET-MAD (72 atoms): 92 s on 8 vCPUs (AMD EPYC).", "r²SCAN relaxation and single point of the cleaved cell, in our DFT code (72 atoms): 12 s on one H100."]}